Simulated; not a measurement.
{"film": "amorphous In–Ga–Zn oxide (In:Ga:Zn = 1:3:2)", "defect": "one H in an oxygen vacancy", "method": "Plane-wave PAW DFT in VASP 6.6.1, with the potentials In_d, Ga_d_GW, Zn, O and H, at 450 eV, in a periodic amorphous cell of about 72 metal atoms, made self-consistent at the one k-point (¼, ¼, ¼). Each run begins with a rough one in PBEsol, which in a charged cell gives a BRMIX warning, as it starts from neutral atoms. Every run is a single point at a structure that r²SCAN relaxed in our DFT code, in a cell that a learned potential had quenched. A defect's structure is a minimum from a search about one site. It needn't be the lowest there, nor its charge the stable one. The cell has one defect for about 100 O, and a uniform background cancels any charge. Its O are matched to the perfect film's by the least movement, which also names any vacant site, and a distance from the defect is from the nearest of that site and its H. r²SCAN and LAK are meta-GGAs, and HSE06 is a screened hybrid. A quadrupole coupling, as NMR sees it, is C_Q = eQV_zz/h, where V_zz is the largest principal value in size of the electric field gradient at the nucleus, with the atoms at rest and no spin. η is that tensor's asymmetry, from 0 to 1, and near 1 the sign of C_Q means little. Q is 2.85783 for ²H, −25.58 for ¹⁷O, 772 for ¹¹⁵In, 107 for ⁷¹Ga and 122 for ⁶⁷Zn, in mb (Pyykkö, Mol. Phys. 116, 1328, 2018), the last good to 8%. The cores are frozen, so their polarisation is left out. The atoms described are any H, any hydroxyl's O, the nearest metal to any H on metal and, where electrons are trapped, the nearby metal or pair of metals whose spheres gain most s electrons in r²SCAN. Beside an H, those must also match the metals that hold the electrons in our DFT code. If that leaves no O or no metal, the most changed one is added, which is that within 4 Å whose 1s level the defect moves most, up or down. In, Ga and Zn count as bonded to O within 2.65, 2.35 and 2.5 Å, and to H within 2.45, 2.2 and 2.25, and H to O within 1.3.", "film's_making": "The film is modelled by 8 cubic, periodic and stoichiometric cells of 168 atoms, with no surface and no hydrogen of their own. A learned potential cooled each from a melt, at 10 K/ps from 1,900 to 700 K, at no pressure. r²SCAN relaxed the cells to zero pressure, though a cube keeps a shear stress of about 1 GPa, and aged them: it put a vacancy (neutral, and +2) or a proton at each O, or a hydride beside each metal atom, relaxed, undid that and relaxed again, and kept any form that was over 0.04 eV lower with no O–O or metal–metal bond. A wider search can still find lower ones. A sputtered or ALD film isn't made so, and its structure may differ.", "known_errors": "Against PySCF's r²SCAN with all electrons in 11 small molecules, the gradients at In, Ga and Zn were on average 10 to 12% too small with the usual potentials, and 2 to 4% with semicore ones, which free the next s and p shells. With either they were about 4% too small at O, and 3% too large at H. In four cells of amorphous InGaZnO₄, semicore potentials raised In's by 10%, Ga's by 9% and Zn's by 4%. No value here is corrected for that. In five defects' cells with the usual potentials, a cutoff of 600 eV or four k-points moved an element's in r²SCAN by under 1% on average. No larger cell was tried, and no second code has repeated a film.", "lab_check": "Against seven measured couplings of Zn, Ga and O in crystalline oxides and hydroxides, r²SCAN's median miss was 20%, which misses our bar of 15%, LAK's 20% and HSE06's 18%. r²SCAN's were 20 to 26% too small at three Ga, 43% at the one Zn, and up to 17% too large at three O. With semicore potentials, which we tried afterwards, its median miss was 18%. We found none at In or H, or in a film.", "series": "Quadrupole couplings: single H atoms in oxygen vacancies in amorphous In–Ga–Zn oxide (In:Ga:Zn = 1:3:2)", "cell": {"name": "cell 2, site 167", "atoms_with_no_defect": "In12 Ga36 Zn24 O96", "side_Å": 12.81, "film's_density_g/cm³": 5.48}, "charge": "−1", "hydrogen_is": "H on metal", "metals_about_the_vacant_site_in_the_perfect_film": "InGaZn", "atoms_within_4_Å_of_the_defect_or_described_below,_by_their_numbers_in_this_cell,_xyz_in_Å": "the vacant site: 0.42 0.25 0.09; H 167: 0.00 0.00 0.00; Zn 64: 0.27 -1.54 0.17; In 4: 2.11 1.47 1.14; Ga 40: -2.21 1.10 0.04; O 162: -2.61 -0.70 0.38; O 132: 0.91 0.93 2.82; O 152: -1.34 2.43 0.99; O 101: -2.17 1.07 -1.78; O 96: 1.96 -2.26 0.74; O 137: -0.78 -2.15 2.13; Zn 52: 0.61 -1.00 3.02; O 86: -0.64 -3.06 -0.69; Ga 33: -2.40 -1.24 2.13; O 111: 1.12 3.47 1.25; Ga 21: 3.73 1.07 -0.85; O 117: -2.09 0.36 2.90; Zn 66: -0.23 2.68 2.79; Zn 50: -1.89 -0.23 -3.28; Ga 28: 3.73 -1.70 0.28; O 148: 1.42 -2.33 -2.77; O 128: 3.82 -0.44 1.86; O 158: 3.94 -0.68 -1.30; Ga 41: -3.44 -1.69 -0.96; Ga 18: -0.52 4.08 0.50", "about_this_form": ["Its H is bonded as at charge +1, and metals nearby trap the two further electrons. Except in Ga-rich films with no In, such forms nearly always lie over their site's form at +1 in HSE06, even with the Fermi level at the conduction edge.", "The film doesn't go back once this defect is undone, so its changes include a lasting rearrangement."], "nuclei": [{"nucleus": "²H of atom 167", "is": "an H on metal", "neighbours_(and_how_many_O_each_metal_has)": "Zn at 1.57 Å (3 O); nearest O at 2.73 and 2.95 Å", "C_Q_MHz": {"r²SCAN": 0.065, "LAK": 0.067, "HSE06": 0.066}, "η": {"r²SCAN": 0.1, "LAK": 0.11, "HSE06": 0.11}}, {"nucleus": "¹⁷O of atom 128", "is": "the most changed O within 4 Å", "neighbours_(and_how_many_O_each_metal_has)": "Zn at 1.93 Å (4 O), Ga at 2.03 Å (5 O), In at 2.16 Å (6 O)", "from_the_defect_Å": 3.89, "in_the_perfect_film": "Ga at 2.00 Å (4 O), Zn at 2.03 Å (4 O), In at 2.21 Å (5 O), In at 2.24 Å (5 O)", "moved_from_there_Å": 0.23, "in_the_perfect_film_in_r²SCAN": {"C_Q_MHz": -3.17, "η": 0.57}, "C_Q_MHz": {"r²SCAN": 4.24, "LAK": 4.03, "HSE06": 4.42}, "η": {"r²SCAN": 0.93, "LAK": 0.94, "HSE06": 0.92}}, {"nucleus": "⁶⁷Zn of atom 64", "is": "the nearest metal to an H on metal", "neighbours": "O at 1.92, 1.97 and 2.31 Å; H at 1.57 Å; nearest metal Zn at 2.93 Å", "from_the_defect_Å": 1.57, "in_the_perfect_film": "O at 1.89, 1.93, 2.01 and 2.07 Å; nearest metal Ga at 2.79 Å", "moved_from_there_Å": 0.78, "in_the_perfect_film_in_r²SCAN": {"C_Q_MHz": 21.8, "η": 0.64}, "C_Q_MHz": {"r²SCAN": 39.5, "LAK": 40.0, "HSE06": 40.5}, "η": {"r²SCAN": 0.62, "LAK": 0.61, "HSE06": 0.65}}, {"nucleus": "¹¹⁵In of atom 4", "is": "a metal with a share of the trapped electrons", "neighbours": "O at 2.14, 2.20 and 2.23 Å; nearest metal Ga at 2.60 Å", "from_the_defect_Å": 2.33, "in_the_perfect_film": "O at 2.08, 2.13, 2.16, 2.22 and 2.24 Å; nearest metal Zn at 3.27 Å", "moved_from_there_Å": 0.37, "s_electrons_gained_in_r²SCAN": 0.18, "in_the_perfect_film_in_r²SCAN": {"C_Q_MHz": 331, "η": 0.45}, "C_Q_MHz": {"r²SCAN": -472, "LAK": -479, "HSE06": -499}, "η": {"r²SCAN": 0.03, "LAK": 0.03, "HSE06": 0.04}}, {"nucleus": "⁷¹Ga of atom 21", "is": "a metal with a share of the trapped electrons", "neighbours": "O at 1.82, 1.86 and 1.90 Å; nearest metal In at 2.60 Å", "from_the_defect_Å": 3.54, "in_the_perfect_film": "O at 1.83, 1.84, 1.85 and 1.89 Å; nearest metal In at 3.07 Å", "moved_from_there_Å": 0.91, "s_electrons_gained_in_r²SCAN": 0.08, "in_the_perfect_film_in_r²SCAN": {"C_Q_MHz": 15.5, "η": 0.88}, "C_Q_MHz": {"r²SCAN": 12.8, "LAK": 13.6, "HSE06": 13.3}, "η": {"r²SCAN": 0.97, "LAK": 0.94, "HSE06": 0.96}}], "other_atoms_within_4_Å": {"columns": "the atom (and its neighbours), its distance from the defect in Å, C_Q in MHz in the perfect film in r²SCAN, the same here in r²SCAN, LAK and HSE06, and η here in r²SCAN", "rows": ["Ga 40 (4 O) 2.47 15.8 20.7 21.0 21.5 0.84", "O 162 (Ga3) 2.73 6.19 5.86 5.55 6.05 0.10", "O 132 (In2Zn2) 2.86 2.64 3.32 3.15 3.40 0.55", "O 152 (Ga2Zn) 2.95 5.60 5.33 5.10 5.45 0.96", "O 101 (Ga2Zn) 3.01 5.96 5.54 5.09 5.74 0.46", "O 96 (GaZn2) 3.01 4.13 4.36 4.13 4.49 0.57", "O 137 (Ga2Zn2, was Ga2Zn) 3.13 5.08 4.34 4.17 4.44 0.20", "Zn 52 (4 O) 3.19 15.7 17.0 17.4 17.3 0.72", "O 86 (Ga2Zn) 3.20 4.92 5.40 5.11 5.56 0.31", "Ga 33 (4 O) 3.44 -7.8 6.0 6.0 6.3 0.90", "O 111 (InGaZn2, was Ga2Zn) 3.49 3.82 3.22 3.02 3.32 0.95", "O 117 (In2Ga) 3.59 3.65 4.42 4.17 4.60 0.42", "Zn 66 (5 O, was 4 O) 3.69 17.0 15.1 15.4 15.0 0.10", "Zn 50 (4 O) 3.79 -21.8 -20.2 -20.3 -20.9 0.30", "Ga 28 (5 O, was 4 O) 3.84 23.2 -15.1 -15.2 -15.7 0.70", "O 148 (InGa2, was Ga2Zn) 3.88 4.64 4.47 4.15 4.62 0.85", "O 158 (InGa2) 3.89 6.08 5.75 5.31 6.01 0.34", "Ga 41 (4 O) 3.95 13.6 16.3 16.1 16.8 0.44", "Ga 18 (4 O) 3.96 -19.6 -28.2 -28.4 -29.6 0.12"]}, "run_times": ["r²SCAN ground state, with core levels and field gradients, in VASP, 2 runs (168 atoms): 660 to 727 s each on 16 vCPUs (AMD EPYC).", "LAK ground state, with core levels and field gradients, in VASP (168 atoms): 699 s on 16 vCPUs (Intel Xeon).", "HSE06 ground state, with core levels and field gradients, in VASP (168 atoms): 4,786 s on 16 vCPUs (AMD EPYC)."]}